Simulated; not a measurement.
{"formula": "Hf3TiZn2", "space_group": "P4/mmm", "property": "plasma frequency and Fermi velocity", "method": {"name": "r²SCAN", "program": "The DFT code and BoltzTraP2 26.3.1", "known_error": "In our tests on 28 metals, its plasma frequencies missed the measured ones by 13% in the median and were mostly too high, most of all in the magnets Fe and FeSn, at 1.7 and 2.6 times the measured."}, "notes": ["BoltzTraP2 interpolated the bands from 600 irreducible k-points. The sums over the Fermi surface are at 300 K, without spin–orbit coupling. The plasma frequency is Drude's, unscreened. All electrons are taken to have one mean free path λ, which isn't calculated. Correlations that make electrons heavier are left out.", "These are the figures of the magnetic order that is given, and can change much with that order.", "The remaining notes are on the crystal's structure and ground state.", "r²SCAN can give a metal moments that are too large, or that the real one lacks, and can choose the wrong order."], "structure": {"cell": {"a": 3.286, "c": 10.323}, "sites": [["Hf", "1a", 0, 0, 0], ["Hf", "2g", 0, 0, 0.3258], ["Ti", "1d", 0.5, 0.5, 0.5], ["Zn", "2h", 0.5, 0.5, 0.1626]], "relaxed_in": "r²SCAN", "starting_structure": "a calculated one from the Alexandria database"}, "values": {"plasma_frequency_eV": 2.5, "rms_fermi_velocity_1e5_m_per_s": 2.7, "resistivity_times_mean_free_path_1e-16_ohm_m2": 22.7, "lowest_plasma_frequency_eV": 1.7, "highest_plasma_frequency_eV": 2.81, "resistivity_times_mean_free_path_along_best_axis_1e-16_ohm_m2": 18.4, "resistivity_times_mean_free_path_along_worst_axis_1e-16_ohm_m2": 42.5}, "ground_state": {"method": "r²SCAN", "program": "dft", "energy_above_hull_meV_per_atom": 47, "magnetic_order": "antiferromagnetic"}, "notes_on_the_results": {"notes": ["The plasma frequency is 2.81 eV in the ab plane and 1.70 along c, with a root mean square of 2.50. On their own k-mesh, these sums have 0.61 states per eV and atom at the Fermi level.", "The resistivity times λ is 18.4 × 10⁻¹⁶ Ω m² in the ab plane and 42.5 along c, with a harmonic mean of 22.7."]}, "run_times": {"this_property": ["r²SCAN single point with band energies, 7 runs (12 atoms, 384 k-points, spin-polarised): from 28 s (bands at 42 k-points) to 86 s (bands at 600 k-points) on 16 vCPUs (Intel Xeon), summing to 7.0 min.", "BoltzTraP2, band interpolation and Boltzmann transport, 4 runs (12 atoms, 22 bands): from 5 s (105 irreducible k-points) to 8 s (600 irreducible k-points) on 4 vCPUs (AMD EPYC), summing to 25 s.", "Together these used 1.9 vCPU-hours."]}}